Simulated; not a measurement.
{"film": "Ni2Si", "face": "δ-Ni₂Si(100)", "precursor": "NiCp2", "co_reactants": ["Si2Cl6", "H2"], "abbreviations": {"CpH": "cyclopentadiene, C5H6", "Cp": "cyclopentadienyl, C5H5"}, "about": "A calculated cycle of thermal atomic layer deposition (ALD), in growth on one face of the film itself, so it says nothing of nucleation on another material. Its values are calculated, and use a measurement only where they say so. The precursor and the process may never have been tried, and volatility wasn't calculated. * marks an adsorbed species, (g) a gas and (s) a solid. Formulas show which atoms are joined, and no multiple bonds.", "caveat": "In rev-vdW-DF2's tests of this slab with Cl, CO and an adatom, a finer k-mesh than the energies' moved an energy of adsorption by up to 0.007 eV (0.5%), a wider cell (where the site was the same) by 0.009 eV (0.7%), and more held layers by 0.07 eV (5.0%), where the percentages are of those energies' mean size. The film is taken to be this form of the crystal, though it may grow in another, or be amorphous.", "series": ["Thermal ALD on δ-Ni₂Si(100) with Si2Cl6 and then H2, in which the metal's precursor changes", "Thermal ALD on δ-Ni₂Si(100) from NiCp2, in which the co-reactant changes", "Thermal ALD from NiCp2 and Si2Cl6 and then H2, in which the film or its face changes"], "conditions": "NiCp2 at 10 Pa for 2 s, then Si2Cl6 at 100 Pa for 10 s, then H2 at 100 Pa for 10 s, each followed by 5 s in vacuum.", "method": {"slab": "The slab was cut from the crystal at rev-vdW-DF2's lattice (a = 5.016, b = 3.715, c = 7.040 Å), and is 6.9 Å thick, with its lowest 44% of atoms held and Ni outermost. In rev-vdW-DF2 it had the lowest surface energy, by only 1 to 3%, of 57 endings of 9 low-index faces that aren't polar, each in its smallest cell, at chemical potentials midway between those of the film's equilibria with its two neighbouring solids.", "dft": "Plane-wave PAW DFT in our DFT code. Each adsorbed fragment and each step was calculated alone on a slab about 11 to 14 Å wide. Learned potentials proposed poses and paths, and rev-vdW-DF2 gave the structures and the adsorbates' harmonic vibrations. r²SCAN+rVV10, optB88-vdW and RPBE are single points on those. optB88-vdW is close kin to rev-vdW-DF2, so their agreement shows little. RPBE has no dispersion, and can leave a molecule unbound on those structures, which acts as a false barrier to its landing, so its kinetics means little for bulky precursors.", "network": "The steps were listed by rule: the loss of each ligand, the scissions of small fragments, chosen transfers of H and of ligands, and the ways to volatile products. A step outside that list may be faster. A metal complex or silane that any of our cycles doses is taken only in the pose in which it lands, even where a step makes it on the face. Some have a form that is lower by 0.2 to about 2 eV, so such a step can be far too slow. A larger ligand breaks down only by the one or two routes that a rough search with the learned potential PET-MAD found easiest, and takes H in one order. That choice matters: for one Ru precursor, adding other cycles' carbon fragments cut the growth 7 to 600 times, and the precursor's own deposition thousands of times.", "rates": "Harmonic transition-state theory, on the adsorbates' own modes less a saddle's lowest, with those under 50 cm⁻¹ raised to that, and ideal gases with their full entropy. There's no tunnelling, and equivalent paths count once. Diffusion and a molecule's landing in its adsorbed state are assumed to have no barrier. An atom joins or leaves a solid, with no barrier, as a bare adatom. On a flat face a lone one usually lies well above the solid, so the last ligand may leave more easily at a real step or island. A metal atom can also do so with one of the face's O, as at a kink, and in a further run with one halogen. Either can give etching, which may or may not be real. Where DFT's layers of a compound film's own elements, or of Al or Zn, gather into islands, atoms also pass straight between those and the solids, which can speed etching as well as growth, though a step's values are a lone adatom's. Other atoms first have to leave theirs.", "simulation": "Our own mean-field rate equations, with 15 sites a nm² and nothing fitted to measurements, ran from the clean face for up to 100 cycles. Residues can go on building up for thousands, so even a growth that isn't marked as still changing may later fall, or stop. By-products never return, one with a metal, Si or B but no C or H leaves no faster than its vapour pressure in that functional allows (where it isn't also a reactant, and the calculated solids and 100 Pa of O2 can make it up; RPBE's is often many powers of ten above the others', and can give false etching), and the face keeps its structure. In a cycle, residues stay on top and block the face, and a solid that their chemical potentials favour is only noted. The precursor was also run by itself, on the steps that all its cycles on this face share, and once more with its metal's carbides, nitrides, oxides and phosphides free to grow and one atomic layer of the film within reach. Any carbon of its own can also become graphite, with no barrier, in a third such run, and in no other. In those three its own O, and its N except on a nitride, are crowded as its other fragments are. No other solid has a surface of its own, so the model can miss the growth of an oxide that ends a real window. The cycles ended sooner only where they repeated exactly, or were very slow to integrate. Any others are marked as still changing if their deposit varied by over 5% plus 0.005 atoms a nm² in the last 30, unless they swing. A swing's mean can depend on the time steps. The metal and each calculated compound of the film's two elements can grow, with no barrier to nucleation or to mixing, though a bare metal atom reaches a compound only through its pure solid, and one atomic layer of the earlier film can react in each cycle, or in the whole of a reactant's run by itself. Many windows rest on that depth. Si or B that nothing takes up stays adsorbed, so its dose limits itself by assumption. Bare foreign adatoms that are under 1e-20 a site name no solid, unless the face also holds islands of them, or bare carbon chains.", "crowding": "A fragment's binding weakens as in DFT's layers of it, or of one with the same two or more atoms other than H, and steeply beyond the densest, which a small cell can make too sharp for a large ligand. Any other, and NH3, is raised by the layer's spreading pressure times its van der Waals footprint, and if it's volatile by at most its binding. Any attraction in DFT's layers is left out, unless single atoms gather into islands. A gas with a calculated vapour pressure counts as volatile above 1e-4 Pa, a sharp switch that can itself start or stop the growth. Only this cycle's own layers lend their curves, so another cycle on this face may crowd the same fragment differently. A molecule that may lie on top of the layer takes almost no room, so one that evaporates slowly can pile up past a layer. A metal complex's saddle is raised as its reactants are, and any other by the mean of its two sides. There are no hydrogen bonds between unlike species, so NH3 and H2O are hindered too much. In 5678 of our rev-vdW-DF2 calculations of a fragment or a saddle in a layer of another, made after this rule was chosen, the mean rise was 0.52 eV, and 0.80 eV by this rule, whose mean error was 0.50 eV (77% of the rises' mean size). 40% of those layers were of O, CO, Cl or F, and 75% on pure metals. A full layer can jam, since a step's products need their whole size in it, which can give a false lack of growth. Growth can be very sensitive to those sizes: making one residue 7% smaller cut one cycle's a hundredfold, and giving fragments that differ only in H their own sizes, in place of one, moved some onsets by over 200 K, in several functionals alike. The model also assumes that H crowds only H, that bare metal atoms crowd only each other, that a co-reactant's own O, N, halogen, Si, B, Al or Zn species crowd only each other (but for O beside a halide or oxide precursor), and that all the rest crowd each other. In DFT's layers those groups do crowd each other. The assumption stands in for a real layer's defects and for reactions on top of it, so the groups' amounts can add up to more than a real face holds. One further run has a single group. Where a layer was calculated in two cells, and its lone fragment binds more strongly in the wider one than in the narrower, that gain is left out, as is any smaller repulsion."}, "checks_against_measurements": ["This model missed our pass mark against published processes (70% of each outcome right, and temperatures within 50 K, better than guessing their median and 75% in order). So did an earlier version, whose cases guided its changes. It ran at its own doses, on flat faces, and is fitted to no case, but wasn't built blind to any. Growth counted, self-limited or not, at any temperature that the paper tried, unless one foreign solid stayed favoured. The figures are rev-vdW-DF2's. Its new cases are too few for a pass. Of 6 processes that grew the metal, it grew it in 3, but all of those are just old cases with one more dose. In 6 that grew an oxide or a nitride, it grew no metal, but nothing else either. For 7 precursors, its temperatures of decomposition were a mean 219 K from the published ones (42% of the absolute temperature; +162 K with its sign), or 120 K (23%; +40 K) if their carbon can become graphite, against 85 K for guessing their median. Many of the published ones are only upper bounds, and one is disputed. On the old cases, which are no test of the changes, it grew the metal in 19 of the 24 that did (RPBE in 4, and rev-vdW-DF2 in 2 if every adsorbate crowds every other), and wrongly in 3 of the 11 that didn't. It was off by 78 K (16%; +58 K) in 18 lowest reported temperatures of growth, against 47 K for guessing, and by 267 K (50%; +255 K) in 8 of decomposition, or 126 K (24%; +37 K) with graphite, against 86 K. Temperatures outside 50 to 650 °C count as those ends, and without graphite 9 of the 15 precursors didn't decompose below 650 °C. Most of the processes that grew the metal burn the ligands of Ru, Rh or Ir, and none confirms the model's growth from a chloride, or of a silicide or an aluminide.", "Against the tabulated enthalpies of 26 whole reactions of 12 precursors (halides, carbonyls and RuO₄), for each molecule of precursor, the mean absolute error was 1.57 eV (47% of the mean size) in rev-vdW-DF2, 1.59 (47%) in r²SCAN+rVV10, 1.94 (57%) in optB88-vdW and 1.76 (52%) in RPBE. Every one was too far uphill in every method, so the methods' spread doesn't show this error. VASP repeated three of them in all but RPBE, and was a further 0.05 to 0.36 eV uphill (2% to 13% of the error). In rev-vdW-DF2, 93 differences between them of over 0.3 eV (5.1 on average) were 15% off, and 95% had the right sign. So rev-vdW-DF2 missed our pass mark (0.5 eV and 15%). For 3 that burn two precursors' ligands, the mean absolute error was 5.53 eV (8.9% of the mean size) in rev-vdW-DF2, 4.46 (7.1%) in r²SCAN+rVV10, 5.67 (9.1%) in optB88-vdW and 4.88 (7.8%) in RPBE. So rev-vdW-DF2 missed our pass mark (the same).", "Against 15 barriers of small molecules on Ru, Rh, Ir and NiAl, derived from measurements (three are those of functionals that match molecular beams, one of them RPBE), the mean absolute error was 0.41 eV (46% of the mean size) in rev-vdW-DF2, 0.50 (55%) in r²SCAN+rVV10, 0.35 (39%) in optB88-vdW and 0.16 (18%) in RPBE. On average rev-vdW-DF2 put the 7 from the gas 0.56 eV (77%) too low, the 5 splittings on the surface 0.29 eV (31%) too low and the 3 recombinations 0.28 eV (22%) too high. In rev-vdW-DF2, 29 differences between them of over 0.2 eV (0.87 on average) were 58% off, and 86% had the right sign. So rev-vdW-DF2 missed our pass mark (0.2 eV and 25%, with differences under 50% off and 85% right in sign). RPBE met it. Trends between faces are barely tested. No measured case had a halogen, a precursor or a large ligand, or was on Mo or a silicide.", "Against 9 binding energies of H, O and small molecules on Ru, Rh and Ir, derived from measurements, the mean absolute error was 0.33 eV (29% of the mean size) in rev-vdW-DF2, 0.49 (43%) in r²SCAN+rVV10, 0.33 (29%) in optB88-vdW and 0.29 (25%) in RPBE. In rev-vdW-DF2, all of them were too strong. RPBE's error is mostly that of NH₃ and two alkanes, which it binds too weakly or not at all. In rev-vdW-DF2, 7 differences between them of over 0.2 eV (0.61 on average) were 25% off, and 100% had the right sign. So rev-vdW-DF2 missed our pass mark (0.2 eV and 25%, with differences under 50% off and 85% right in sign). Trends between faces are barely tested. No measured case had a halogen, a precursor or a large ligand, or was on Mo or a compound."], "this_network": {"fragments": 74, "steps": {"with a saddle": 96, "with no saddle on their lowest proposed path": 2, "with an estimated top": 2, "dropped, since a fragment of theirs falls apart by itself": 1}, "layers": 14}, "how_steps_are_given": "Each functional's list is the reaction energy and the barrier (electronic, in eV), and log10 of the rate constant per second at 200, 300 and 400 °C. All are for the bare face, and count from reactants that lie apart, so crowding changes them. A rate is the constant times each reactant's coverage, and a landing's is for one site at its dose's pressure. The bonds and the prefactor are rev-vdW-DF2's, and the prefactor goes with the electronic barrier at 300 °C. The lists of fastest steps rank only scissions, chosen transfers and desorption, and not additions or most other reverse steps, which may be faster.", "cycle": {"simulation": "rev-vdW-DF2's at 300 °C", "outcome": "self-limited growth; a dose converts or removes nearly all of the main solid within reach, so the amounts may depend on that assumed depth", "its last cycle's balance for each Ni atom, to two figures, without traces but with side reactions, which an endless supply of gas can make huge": "NiCp2(g) + 0.25 Si2Cl6(g) + 1.8 H2(g) → 0.49 Ni2Si(s) + 0.051 cyclo[CH2CH2CH2CHCH](g) + 1.9 CpH(g) + 1.5 HCl(g)", "route": "One closed route along that cycle's net flows, for one unit of Ni2Si. Others run beside it, so its net reaction needn't be the balance.", "net": {"reaction": "2 NiCp2(g) + 1/2 Si2Cl6(g) + 7/2 H2(g) → Ni2Si(s) + 4 CpH(g) + 3 HCl(g)", "electronic energy, and free energy at 200, 300 and 400 °C with each gas at 1 bar, in eV": {"rev-vdW-DF2": [-1.28, -1.99, -2.19, -2.37], "r²SCAN+rVV10": [-0.41, -1.11, -1.32, -1.5], "optB88-vdW": [-0.97, -1.68, -1.88, -2.07], "RPBE": [-1.45, -2.16, -2.36, -2.55]}, "agreement": "The functionals agree on the sign at 300 °C, where they differ by up to 1.04 eV, or 54% of its mean size.", "by_other_methods": {"about": "Enthalpy at 298 K, partly from measurement. The gases and the solid's free atoms are in each method, in Gaussians, with rev-vdW-DF2's vibrations. The atoms condense by their elements' measured enthalpies of sublimation (CRC Handbook, 2000), and a compound forms from its elements in rev-vdW-DF2. It has no spin–orbit coupling, whose lowering of a heavy atom would put deposition further downhill. No rate or simulation uses it. Against the tabulated enthalpies of 12 reductions of gaseous halides and oxides by H₂, the mean absolute error was 0.46 eV (20% of the mean size) in ωB97M-V, 0.55 (23%) in ωB97M(2) and 0.35 (15%) in CCSD(T). So ωB97M-V missed our pass mark (0.5 eV and 15%). On the 26 reactions by which the slabs' methods were checked, the mean absolute error was 0.72 eV (21% of the mean size) in ωB97M-V, 0.85 (25%) in ωB97M(2) and 0.32 (9.4%) in CCSD(T). On the 3 that burn ligands, the mean absolute error was 1.68 eV (2.7% of the mean size) in ωB97M-V, 1.68 (2.7%) in ωB97M(2) and 0.32 (2.1%) in CCSD(T) (on the 1 that gave a value). No scored case had Rh or Ir. The double hybrid ωB97M(2) can break down on Ni and Co complexes: it gives 4.0 eV for Ni(CO)4 → Ni + 4 CO, over twice CCSD(T)'s 1.9. No scored case had Co.", "enthalpy_at_25_°C_eV": {"CCSD(T)": 0.14, "ωB97M-V": -1.0, "ωB97M(2)": 0.82}}}, "doses": [{"dose": "NiCp2", "sum": "55/14 Ni2Si(s) + 2 NiCp2(g) + 3/2 Si* → 2/7 Ni31Si12(s) + Ni(cyclo[CCHCHCHCH])(Cp)* + 2 cyclo[CH(Si)CHCHCHCH]* + 1/2 H2(g)", "steps": [{"step": "NiCp2(g) → NiCp2*", "times": "2", "rev-vdW-DF2": [-1.74, 0.0, 3.8, 3.7, 3.7], "r²SCAN+rVV10": [-1.61, 0.0, 3.8, 3.7, 3.7], "optB88-vdW": [-1.68, 0.0, 3.8, 3.7, 3.7], "RPBE": [-0.43, 0.0, 2.8, 2.1, 1.7]}, {"step": "NiCp2* → Ni(Cp)* + (Cp)*", "times": "2", "note": "Its top is the highest of several saddles.", "rev-vdW-DF2": [-2.47, 0.64, 7.1, 8.1, 8.8], "r²SCAN+rVV10": [-2.49, 0.71, 6.3, 7.5, 8.3], "optB88-vdW": [-2.37, 0.72, 6.3, 7.5, 8.3], "RPBE": [-1.6, 1.12, 2.0, 3.9, 5.2], "bonds_at_the_saddle": "Ni–C 2.04 Å", "log10_prefactor": 13.8}, {"step": "Ni(Cp)* → Ni(cyclo[CCHCHCHCH])* + H*", "rev-vdW-DF2": [0.58, 0.79, 6.1, 7.2, 8.1], "r²SCAN+rVV10": [0.54, 0.74, 6.5, 7.6, 8.4], "optB88-vdW": [0.72, 0.96, 4.2, 5.8, 6.8], "RPBE": [0.68, 0.96, 4.2, 5.7, 6.8], "bonds_at_the_saddle": "C–H 1.91 Å", "log10_prefactor": 14.2}, {"step": "Ni(cyclo[CCHCHCHCH])* → Ni* + cyclo[CCHCHCHCH]*", "rev-vdW-DF2": [0.41, 0.71, 4.7, 6.1, 7.0], "r²SCAN+rVV10": [0.43, 0.78, 4.0, 5.4, 6.5], "optB88-vdW": [0.34, 0.64, 5.4, 6.7, 7.5], "RPBE": [0.25, 0.64, 5.5, 6.7, 7.6], "bonds_at_the_saddle": "Ni–C 3.31 Å", "log10_prefactor": 12.3}, {"step": "Ni(Cp)* + cyclo[CCHCHCHCH]* → Ni(cyclo[CCHCHCHCH])(Cp)*", "rev-vdW-DF2": [-0.52, 0.05, 12.9, 12.9, 12.9], "r²SCAN+rVV10": [-0.52, 0.04, 13.0, 13.0, 13.0], "optB88-vdW": [-0.47, 0.12, 12.2, 12.3, 12.3], "RPBE": [-0.36, 0.17, 11.6, 11.8, 11.9], "bonds_at_the_saddle": "Ni–C 2.55 Å", "log10_prefactor": 13.3}, {"step": "2 H* → H2*", "times": "1/2", "rev-vdW-DF2": [-0.04, 0.4, 9.3, 10.1, 10.7], "r²SCAN+rVV10": [-0.05, 0.37, 9.7, 10.4, 10.9], "optB88-vdW": [-0.09, 0.4, 9.4, 10.2, 10.7], "RPBE": [-0.01, 0.47, 8.7, 9.6, 10.2], "bonds_at_the_saddle": "H–H 1.59 Å", "log10_prefactor": 13.7}, {"step": "H2* → H2(g)", "times": "1/2", "rev-vdW-DF2": [0.58, 0.58, 9.0, 9.9, 10.6], "r²SCAN+rVV10": [0.73, 0.73, 7.4, 8.6, 9.5], "optB88-vdW": [0.52, 0.52, 9.7, 10.5, 11.1], "RPBE": [0.37, 0.37, 11.2, 11.7, 12.1], "log10_prefactor": 15.0}, {"step": "Ni* → Ni(s)", "reaction_energy_eV": {"rev-vdW-DF2": -0.06, "r²SCAN+rVV10": -0.2, "optB88-vdW": -0.02, "RPBE": 0.08}}, {"step": "(Cp)* + Si* → cyclo[CH(Si)CHCHCHCH]*", "times": "2", "rev-vdW-DF2": [-0.32, 0.34, 8.3, 9.0, 9.5], "r²SCAN+rVV10": [-0.57, 0.21, 9.8, 10.2, 10.5], "optB88-vdW": [-0.26, 0.37, 8.0, 8.7, 9.3], "RPBE": [-0.25, 0.37, 8.0, 8.7, 9.3], "bonds_at_the_saddle": "Si–C 2.94 Å", "log10_prefactor": 12.0}, {"step": "Ni(s) + Si* → NiSi(s)", "reaction_energy_eV": {"rev-vdW-DF2": -0.54, "r²SCAN+rVV10": -0.59, "optB88-vdW": -0.5, "RPBE": -0.42}}, {"step": "31/19 NiSi(s) → 1/19 Ni31Si12(s) + Si*", "times": "0.6129", "reaction_energy_eV": {"rev-vdW-DF2": 0.09, "r²SCAN+rVV10": 0.13, "optB88-vdW": 0.09, "RPBE": -0.04}}, {"step": "31/7 Ni2Si(s) → 2/7 Ni31Si12(s) + Si*", "times": "0.8871", "reaction_energy_eV": {"rev-vdW-DF2": 0.79, "r²SCAN+rVV10": 0.94, "optB88-vdW": 0.69, "RPBE": 0.68}}]}, {"dose": "Si2Cl6", "sum": "2/7 Ni31Si12(s) + 1/2 Si2Cl6(g) + 3/2 cyclo[CH(Si)CHCHCHCH]* → 31/7 Ni2Si(s) + 3/2 cyclo[CH(SiCl2)CHCHCHCH]*", "steps": [{"step": "Si2Cl6(g) → Si2Cl6*", "times": "1/2", "rev-vdW-DF2": [-1.1, 0.0, 4.7, 4.7, 4.6], "r²SCAN+rVV10": [-1.34, 0.0, 4.7, 4.7, 4.6], "optB88-vdW": [-1.19, 0.0, 4.7, 4.7, 4.6], "RPBE": [0.27, 0.27, -3.3, -2.6, -2.0]}, {"step": "Si2Cl6* → 2 SiCl3*", "times": "1/2", "note": "Its top isn't a converged saddle, but is held where a learned potential's was.", "rev-vdW-DF2": [-2.08, 0.31, 9.7, 10.3, 10.7], "r²SCAN+rVV10": [-2.19, 0.42, 8.5, 9.3, 9.8], "optB88-vdW": [-1.97, 0.37, 9.1, 9.8, 10.2], "RPBE": [-1.87, 0.57, 7.0, 8.0, 8.7], "log10_prefactor": 13.0}, {"step": "SiCl3* → SiCl2* + Cl*", "rev-vdW-DF2": [-0.22, 0.22, 10.3, 10.7, 10.9], "r²SCAN+rVV10": [-0.31, 0.11, 11.4, 11.6, 11.7], "optB88-vdW": [-0.08, 0.37, 8.7, 9.3, 9.8], "RPBE": [-0.03, 0.39, 8.4, 9.1, 9.6], "bonds_at_the_saddle": "Si–Cl 2.92 Å", "log10_prefactor": 12.6}, {"step": "SiCl2* → SiCl* + Cl*", "rev-vdW-DF2": [-0.13, 0.1, 11.6, 11.8, 11.9], "r²SCAN+rVV10": [-0.01, 0.17, 10.9, 11.2, 11.4], "optB88-vdW": [-0.16, 0.09, 11.8, 11.9, 12.0], "RPBE": [-0.35, 0.09, 11.7, 11.9, 12.0], "bonds_at_the_saddle": "Si–Cl 2.75 Å", "log10_prefactor": 12.7}, {"step": "SiCl* → Cl* + Si*", "rev-vdW-DF2": [-0.21, 0.32, 8.9, 9.5, 9.9], "r²SCAN+rVV10": [-0.26, 0.32, 9.0, 9.6, 10.0], "optB88-vdW": [-0.17, 0.35, 8.6, 9.2, 9.7], "RPBE": [0.03, 0.52, 6.8, 7.8, 8.4], "bonds_at_the_saddle": "Si–Cl 2.28 Å", "log10_prefactor": 12.3}, {"step": "cyclo[CH(Si)CHCHCHCH]* + Cl* → cyclo[CH(SiCl)CHCHCHCH]*", "times": "3/2", "note": "Its lowest proposed path had no saddle. Any further barrier is the height of a pose on that path over the lowest one.", "rev-vdW-DF2": [0.34, 0.34, 8.8, 9.5, 9.9], "r²SCAN+rVV10": [0.45, 0.45, 7.6, 8.5, 9.1], "optB88-vdW": [0.29, 0.29, 9.4, 9.9, 10.3], "RPBE": [0.27, 0.27, 9.6, 10.1, 10.5], "log10_prefactor": 12.5}, {"step": "cyclo[CH(SiCl)CHCHCHCH]* + Cl* → cyclo[CH(SiCl2)CHCHCHCH]*", "times": "3/2", "rev-vdW-DF2": [0.06, 0.34, 8.9, 9.5, 10.0], "r²SCAN+rVV10": [0.13, 0.47, 7.5, 8.4, 9.0], "optB88-vdW": [-0.07, 0.2, 10.3, 10.7, 11.0], "RPBE": [0.03, 0.33, 8.9, 9.5, 10.0], "bonds_at_the_saddle": "Si–Cl 3.01 Å", "log10_prefactor": 12.5}, {"step": "2/7 Ni31Si12(s) + Si* → 31/7 Ni2Si(s)", "reaction_energy_eV": {"rev-vdW-DF2": -0.79, "r²SCAN+rVV10": -0.94, "optB88-vdW": -0.69, "RPBE": -0.68}}]}, {"dose": "H2", "sum": "Ni(cyclo[CCHCHCHCH])(Cp)* + 3/2 cyclo[CH(SiCl2)CHCHCHCH]* + 1/2 cyclo[CH(Si)CHCHCHCH]* + 4 H2(g) → 1/2 Ni2Si(s) + 4 CpH(g) + 3 HCl(g) + 3/2 Si*", "steps": [{"step": "Ni(cyclo[CCHCHCHCH])(Cp)* → Ni(Cp)* + cyclo[CCHCHCHCH]*", "rev-vdW-DF2": [0.52, 0.58, 7.0, 8.1, 8.8], "r²SCAN+rVV10": [0.52, 0.56, 7.2, 8.2, 8.9], "optB88-vdW": [0.47, 0.59, 6.9, 8.0, 8.7], "RPBE": [0.36, 0.53, 7.5, 8.4, 9.1], "bonds_at_the_saddle": "Ni–C 2.55 Å", "log10_prefactor": 13.1}, {"step": "cyclo[CH(SiCl2)CHCHCHCH]* → cyclo[CH(SiCl)CHCHCHCH]* + Cl*", "times": "3/2", "rev-vdW-DF2": [-0.06, 0.28, 9.8, 10.3, 10.6], "r²SCAN+rVV10": [-0.13, 0.34, 9.1, 9.7, 10.2], "optB88-vdW": [0.07, 0.27, 9.9, 10.4, 10.7], "RPBE": [-0.03, 0.3, 9.5, 10.1, 10.5], "bonds_at_the_saddle": "Si–Cl 3.01 Å", "log10_prefactor": 12.7}, {"step": "cyclo[CH(SiCl)CHCHCHCH]* → cyclo[CH(Si)CHCHCHCH]* + Cl*", "times": "3/2", "note": "Its lowest proposed path had no saddle. Any further barrier is the height of a pose on that path over the lowest one.", "rev-vdW-DF2": [-0.34, 0.0, 12.2, 12.2, 12.2], "r²SCAN+rVV10": [-0.45, 0.0, 12.2, 12.2, 12.2], "optB88-vdW": [-0.29, 0.0, 12.1, 12.2, 12.2], "RPBE": [-0.27, 0.0, 12.1, 12.1, 12.1], "log10_prefactor": 12.2}, {"step": "cyclo[CH(Si)CHCHCHCH]* → (Cp)* + Si*", "times": "2", "rev-vdW-DF2": [0.32, 0.67, 6.6, 7.9, 8.7], "r²SCAN+rVV10": [0.57, 0.78, 5.4, 6.9, 7.9], "optB88-vdW": [0.26, 0.63, 7.0, 8.2, 9.0], "RPBE": [0.25, 0.62, 7.1, 8.3, 9.1], "bonds_at_the_saddle": "Si–C 2.94 Å", "log10_prefactor": 13.7}, {"step": "Ni(Cp)* → Ni* + (Cp)*", "rev-vdW-DF2": [0.34, 0.6, 6.6, 7.8, 8.6], "r²SCAN+rVV10": [0.47, 0.65, 6.0, 7.3, 8.2], "optB88-vdW": [0.32, 0.58, 6.8, 7.9, 8.7], "RPBE": [0.31, 0.54, 7.2, 8.2, 9.0], "bonds_at_the_saddle": "Ni–C 2.86 Å", "log10_prefactor": 13.0}, {"step": "H2(g) → H2*", "times": "4", "rev-vdW-DF2": [-0.58, 0.0, 5.8, 5.7, 5.7], "r²SCAN+rVV10": [-0.73, 0.0, 5.8, 5.7, 5.7], "optB88-vdW": [-0.52, 0.0, 5.8, 5.7, 5.7], "RPBE": [-0.37, 0.0, 5.8, 5.7, 5.7]}, {"step": "H2* → 2 H*", "times": "4", "rev-vdW-DF2": [0.04, 0.44, 9.3, 10.0, 10.5], "r²SCAN+rVV10": [0.05, 0.41, 9.6, 10.2, 10.7], "optB88-vdW": [0.09, 0.48, 8.9, 9.6, 10.2], "RPBE": [0.01, 0.48, 8.9, 9.7, 10.2], "bonds_at_the_saddle": "H–H 1.59 Å", "log10_prefactor": 13.9}, {"step": "cyclo[CCHCHCHCH]* + H* → (Cp)*", "rev-vdW-DF2": [-0.65, 0.37, 9.1, 9.8, 10.3], "r²SCAN+rVV10": [-0.5, 0.36, 9.2, 9.9, 10.4], "optB88-vdW": [-0.74, 0.37, 9.2, 9.9, 10.4], "RPBE": [-0.62, 0.44, 8.4, 9.2, 9.8], "bonds_at_the_saddle": "C–H 1.82 Å", "log10_prefactor": 13.1}, {"step": "(Cp)* + H* → CpH*", "times": "4", "rev-vdW-DF2": [-0.37, 0.68, 5.1, 6.4, 7.3], "r²SCAN+rVV10": [-0.43, 0.64, 5.4, 6.7, 7.5], "optB88-vdW": [-0.43, 0.73, 4.6, 5.9, 6.9], "RPBE": [-0.46, 0.71, 4.7, 6.1, 7.0], "bonds_at_the_saddle": "C–H 1.59 Å", "log10_prefactor": 12.3}, {"step": "CpH* → CpH(g)", "times": "4", "rev-vdW-DF2": [2.15, 2.15, -4.3, -0.4, 2.2], "r²SCAN+rVV10": [2.41, 2.41, -7.1, -2.7, 0.3], "optB88-vdW": [2.06, 2.06, -3.3, 0.3, 2.9], "RPBE": [0.99, 0.99, 8.1, 9.8, 10.9], "log10_prefactor": 18.5}, {"step": "Cl* + H* → HCl*", "times": "3", "rev-vdW-DF2": [1.07, 1.12, 2.1, 4.2, 5.7], "r²SCAN+rVV10": [1.16, 1.21, 1.1, 3.4, 5.0], "optB88-vdW": [1.04, 1.11, 2.3, 4.4, 5.9], "RPBE": [0.94, 1.0, 3.4, 5.3, 6.7], "bonds_at_the_saddle": "Cl–H 1.34 Å", "log10_prefactor": 14.1}, {"step": "HCl* → HCl(g)", "times": "3", "rev-vdW-DF2": [0.49, 0.49, 9.5, 10.2, 10.7], "r²SCAN+rVV10": [0.6, 0.6, 8.3, 9.2, 9.9], "optB88-vdW": [0.49, 0.49, 9.5, 10.2, 10.7], "RPBE": [0.12, 0.12, 13.0, 13.1, 13.1], "log10_prefactor": 14.5}, {"step": "Ni* → Ni(s)", "values": "as above"}, {"step": "Ni(s) + Si* → NiSi(s)", "values": "as above"}, {"step": "2 NiSi(s) → Ni2Si(s) + Si*", "times": "1/2", "reaction_energy_eV": {"rev-vdW-DF2": -0.07, "r²SCAN+rVV10": -0.05, "optB88-vdW": -0.05, "RPBE": -0.2}}]}]}, "competing_reactions": {"fastest_steps_of_each_reactant_and_ligand": {"NiCp2*": [{"step": "NiCp2* → Ni(Cp)* + (Cp)*", "values": "as above"}, {"step": "NiCp2* → Ni(cyclo[CCHCHCHCH])(Cp)* + H*", "rev-vdW-DF2": [-2.35, 0.97, 4.0, 5.6, 6.8], "r²SCAN+rVV10": [-2.51, 1.0, 3.7, 5.4, 6.6], "optB88-vdW": [-2.1, 1.02, 3.5, 5.2, 6.4], "RPBE": [-1.34, 1.12, 2.4, 4.3, 5.7], "bonds_at_the_saddle": "C–H 1.98 Å", "log10_prefactor": 14.2}, {"step": "NiCp2* + H* → Ni(Cp)* + CpH*", "note": "Its top isn't a converged saddle, but is held where a learned potential's was.", "rev-vdW-DF2": [-2.84, 1.0, 3.3, 4.8], "r²SCAN+rVV10": [-2.92, 1.03, 3.2, 5.1, 6.4], "optB88-vdW": [-2.81, 1.17, 1.8, 3.9, 5.4], "RPBE": [-2.06, 1.32, 0.2, 2.6, 4.3], "log10_prefactor": 14.2}, {"step": "NiCp2* → NiCp2(g)", "rev-vdW-DF2": [1.74, 1.74, 0.0, 3.1, 5.3], "r²SCAN+rVV10": [1.61, 1.61, 1.4, 4.3, 6.3], "optB88-vdW": [1.68, 1.68, 0.7, 3.7, 5.7], "RPBE": [0.43, 0.43, 13.0, 13.1, 13.1], "log10_prefactor": 18.4}], "Si2Cl6*": [{"step": "Si2Cl6* → 2 SiCl3*", "values": "as above"}, {"step": "Si2Cl6* → SiCl2SiCl3* + Cl*", "rev-vdW-DF2": [-1.62, 0.27, 9.5, 10.0, 10.3], "r²SCAN+rVV10": [-1.72, 0.32, 8.9, 9.5, 9.9], "optB88-vdW": [-1.48, 0.31, 9.1, 9.6, 10.0], "RPBE": [-1.23, 0.45, 7.6, 8.4, 9.0], "bonds_at_the_saddle": "Cl–Si 2.10 Å", "log10_prefactor": 12.3}, {"step": "Si2Cl6* → Si2Cl6(g)", "rev-vdW-DF2": [1.1, 1.1, 6.4, 8.3, 9.5], "r²SCAN+rVV10": [1.34, 1.34, 3.8, 6.1, 7.7], "optB88-vdW": [1.19, 1.19, 5.5, 7.5, 8.9], "RPBE": [-0.27, 0.0, 13.0, 13.1, 13.1], "log10_prefactor": 17.9}], "H2*": [{"step": "H2* → 2 H*", "values": "as above"}, {"step": "H2* → H2(g)", "values": "as above"}], "(Cp)*": [{"step": "(Cp)* → cyclo[CCHCHCHCH]* + H*", "rev-vdW-DF2": [0.65, 1.02, 2.5, 4.3, 5.6], "r²SCAN+rVV10": [0.5, 0.87, 4.2, 5.7, 6.7], "optB88-vdW": [0.74, 1.11, 1.6, 3.5, 4.9], "RPBE": [0.62, 1.07, 2.0, 3.9, 5.2], "bonds_at_the_saddle": "C–H 1.82 Å", "log10_prefactor": 13.3}, {"step": "(Cp)* → CHCHCHCHCH*", "rev-vdW-DF2": [0.86, 1.07, 1.0, 2.9, 4.3], "r²SCAN+rVV10": [0.86, 1.11, 0.6, 2.6, 4.0], "optB88-vdW": [0.87, 1.1, 0.7, 2.7, 4.1], "RPBE": [0.92, 1.13, 0.4, 2.4, 3.9], "bonds_at_the_saddle": "C–C 2.09 Å", "log10_prefactor": 12.4}]}, "the_precursor_alone": {"about": "One dose and purge of the precursor on the clean face at 400 °C, in rev-vdW-DF2's simulation.", "gases_given_off_less_taken_up_per_nm2": {"H2(g)": 3.5, "NiCp2(g)": -1.9, "C2H2(g)": 0.02}, "left_on_each_nm2": {"cyclo[CCCHCHCH]*": 2.9, "cyclo[CH(Si)CHCHCHCH]*": 0.53, "CHCHC*": 0.42, "C2*": 0.4, "Ni*": 0.35}, "one_of_its_routes": "12/7 Ni2Si(s) + NiCp2(g) → 1/7 Ni31Si12(s) + 2 cyclo[CCCHCHCH]* + 2 H2(g)", "steps": [{"step": "NiCp2(g) → NiCp2*", "values": "as above"}, {"step": "NiCp2* → Ni(Cp)* + (Cp)*", "values": "as above"}, {"step": "Ni(Cp)* → Ni(cyclo[CCHCHCHCH])* + H*", "times": "2", "values": "as above"}, {"step": "Ni(cyclo[CCHCHCHCH])* → Ni* + cyclo[CCHCHCHCH]*", "times": "2", "values": "as above"}, {"step": "Ni* + (Cp)* → Ni(Cp)*", "rev-vdW-DF2": [-0.34, 0.25, 9.7, 10.2, 10.6], "r²SCAN+rVV10": [-0.47, 0.18, 10.5, 10.9, 11.1], "optB88-vdW": [-0.32, 0.26, 9.6, 10.1, 10.5], "RPBE": [-0.31, 0.23, 9.9, 10.4, 10.8], "bonds_at_the_saddle": "Ni–C 2.86 Å", "log10_prefactor": 12.5}, {"step": "cyclo[CCHCHCHCH]* → cyclo[CCCHCHCH]* + H*", "times": "2", "rev-vdW-DF2": [0.2, 0.76, 6.9, 8.1, 8.9], "r²SCAN+rVV10": [0.19, 0.83, 6.1, 7.4, 8.3], "optB88-vdW": [0.21, 0.79, 6.6, 7.8, 8.7], "RPBE": [0.29, 0.81, 6.4, 7.7, 8.5], "bonds_at_the_saddle": "C–H 1.85 Å", "log10_prefactor": 14.8}, {"step": "2 H* → H2*", "times": "2", "values": "as above"}, {"step": "H2* → H2(g)", "times": "2", "values": "as above"}, {"step": "Ni* → Ni(s)", "values": "as above"}, {"step": "31/7 Ni2Si(s) → 2/7 Ni31Si12(s) + Si*", "times": "0.3871", "values": "as above"}, {"step": "Ni(s) + Si* → NiSi(s)", "values": "as above"}, {"step": "31/19 NiSi(s) → 1/19 Ni31Si12(s) + Si*", "times": "0.6129", "values": "as above"}]}, "by_thermodynamics": {"about": "Each reactant's most favourable overall reaction by itself or with the film, whatever its rate, among the calculated solids and this network's gases, by rev-vdW-DF2's free energy at 300 °C.", "NiCp2": {"reaction": "12/7 Ni2Si(s) + NiCp2(g) → 1/7 Ni31Si12(s) + 15/2 C(s) + 5/2 CH4(g)", "electronic energy, and free energy at 200, 300 and 400 °C with each gas at 1 bar, in eV": {"rev-vdW-DF2": [-5.71, -6.38, -6.51, -6.63], "r²SCAN+rVV10": [-5.51, -6.18, -6.31, -6.43], "optB88-vdW": [-5.83, -6.5, -6.63, -6.75], "RPBE": [-4.53, -5.2, -5.33, -5.45]}, "agreement": "The functionals agree on the sign at 300 °C, where they differ by up to 1.30 eV, or 21% of its mean size."}, "Si2Cl6": {"reaction": "1/2 Ni2Si(s) + Si2Cl6(g) → NiSi(s) + 3/2 SiCl4(g)", "electronic energy, and free energy at 200, 300 and 400 °C with each gas at 1 bar, in eV": {"rev-vdW-DF2": [-0.29, -0.54, -0.58, -0.63], "r²SCAN+rVV10": [-0.32, -0.58, -0.62, -0.66], "optB88-vdW": [-0.21, -0.47, -0.51, -0.55], "RPBE": [-0.27, -0.53, -0.57, -0.61]}, "agreement": "The functionals agree on the sign at 300 °C, where they differ by up to 0.11 eV, or 19% of its mean size."}, "H2": "none"}, "decomposition_in_the_gas": {"method": "Single points in Gaussian bases in our DFT code, on PBE0-D3(BJ) structures, for the single steps that a search with the learned potential OrbMol-v2 found likeliest. Saddles have transition-state theory's rates, and bonds that break without one a ceiling, from rejoining at every collision. The rates are for 10 Pa of the vapour in 100 Pa of N2, and are forward ones alone, so less is lost where the products rejoin. Surfaces, chains and routes of several steps aren't counted, and can be far faster. Against 5 measured rates of silanes' and aluminium alkyls' eliminations at high pressure, the rates were off by a mean factor of 18.1 in ωB97M-V, 19.8 in PBE0-D3(BJ) and 86.0 in r²SCAN-D4. As free-energy barriers, in ωB97M-V, 8 differences between them of over 0.2 eV (0.68 on average) were 29% off, and 100% had the right sign. So ωB97M-V missed our pass mark (tenfold, with differences under 50% off and 85% right in sign). No transition metal's rate was checked, nor the slowing at low pressure. These rates aren't in the simulation.", "NiCp2": {"fastest_at_400_°C": "NiCp2 → NiCp + Cp", "doubts": ["Some of these results are doubtful; see the notes after them."], "log10 of a ceiling on the calculated channels' forward rate per second at 200, 300 and 400 °C": {"ωB97M-V": [-16.3, -10.0, -5.5], "PBE0-D3(BJ)": [-17.3, -10.8, -6.2], "r²SCAN-D4": [-20.6, -13.5, -8.5], "ωB97M(2)": [-19.8, -12.8, -7.9], "CCSD(T)": [-20.6, -13.5, -8.5]}, "notes_on_the_results": {"doubts": ["ωB97M-V's energy of NiCp2 → NiCp + Cp is 38 kJ/mol below CCSD(T)'s 390 (both electronic), so the main value is unsure."]}}, "Si2Cl6": {"fastest_at_400_°C": "Si2Cl6 → SiCl4 + SiCl2", "log10 of the calculated channels' forward rate per second at 200, 300 and 400 °C": {"ωB97M-V": [-7.2, -3.5, -1.0], "PBE0-D3(BJ)": [-7.7, -3.9, -1.3], "r²SCAN-D4": [-7.7, -4.0, -1.3], "ωB97M(2)": [-8.3, -4.4, -1.7], "CCSD(T)": [-8.8, -4.8, -2.1]}}, "H2": {"fastest_at_400_°C": "H2 → 2 H", "log10 of a ceiling on the calculated channels' forward rate per second at 200, 300 and 400 °C": {"ωB97M-V": [-39.8, -31.6, -25.8], "PBE0-D3(BJ)": [-38.0, -30.1, -24.5], "r²SCAN-D4": [-39.4, -31.3, -25.6], "ωB97M(2)": [-39.8, -31.6, -25.8], "CCSD(T)": [-40.2, -31.9, -26.1]}}}}, "simulated_growth": {"about": "Simulated every 25 °C. Growth is the metal's atoms a nm² in the last cycle, and counts from 0.15. It's unlimited, as in chemical vapour deposition, if it's over 30 or if a dose of the precursor by itself still deposits over a quarter as much after 200 to 1,900 s of it, on the shared steps, which lack any traps or routes that this cycle's add. That deposit may then still be changing, by tenfold or more. What one reactant deposits otherwise is named at about that share, and etching is a net loss of the metal. Such rates assume an endless supply of gas. Self-limited growth needn't be saturated, since the cycle may clear the residues that stop a reactant by itself. A window is where growth is self-limited, the metal's share of the deposit is within 9 at.% of the film's, the precursor doesn't go on depositing with its residues, and no foreign solid is named. One is named only if it's favoured at the end of every dose (in unlimited growth, of the precursor's), among the elements and the incomplete set of compounds, nearly all binary, that were calculated. The face also has to hold over one atom a nm² of each of its foreign elements, even if only in whole ligands, so a solid may be favoured within a window too. Of several, the one that gains most for each of its atoms is named, though another may be more stable. Where the cycles swing, and no solid passes that test in all of them, one that passes it in over half of them is named. All four functionals put every checked deposition from a halide, a carbonyl or RuO4 too far uphill, by about half of its enthalpy's mean size, so a lack of growth, or etching, may be false even where they agree.", "doubt": "The precursor's carbon has no sink in the model's main runs, so any that stays shuts the face, and limits the growth by assumption. A lack of deposition by the precursor alone, or a window's upper end, is therefore no sign that it's stable. In the other limit, if its carbon can also become graphite with no barrier, which may be too easy, the precursor alone first goes on depositing at 450 °C in rev-vdW-DF2. Only bare C atoms and chains become graphite, so any other fragments can jam the face, and delay that by over 100 K. In rev-vdW-DF2 at 300 to 350 °C a dose converts or removes nearly all of the main solid in the one layer within reach, so with a deeper reach it might go on. Whether rev-vdW-DF2 has a window rests on which adsorbates are assumed to crowd each other.", "rev-vdW-DF2": {"outcomes": {"50 to 150 °C": "no growth of Ni2Si", "175 to 275 °C": "self-limited growth", "300 to 350 °C": "self-limited growth; a dose converts or removes nearly all of the main solid within reach, so the amounts may depend on that assumed depth", "375 to 625 °C": "self-limited growth", "650 °C": "etching"}, "°C": [100, 150, 200, 250, 300, 350, 400], "Ni in a cycle": [0, 0.011, 1.1, 1.4, 2.1, 2.6, 2.5], "Si in a cycle": [0, 0, 0.57, 0.68, 1.1, 1.3, 1.3], "Ni from the precursor alone, with no sink for its carbon": [0, 0, 0, 0, 0, 0, 0], "Ni from the precursor alone, if its residues can form solids, and its carbon graphite, with no barrier": [0, 0, 0, 0, 0, 0, 0.022], "where_the_layer_swings_from_cycle_to_cycle_so_that_the_last_ones'_mean_is_given": "425 to 450 °C", "C left in broken ligands by its first dose": [15, 15, 15, 14, 15, 18, 19], "at_150_°C_where_the_cycles_give_no_growth": {"left_on_each_nm2": {"cyclo[CH(Si)CHCHCHCH]*": 2.7, "Ni(cyclo[CCHCHCHCH])(Cp)*": 1.7, "Si*": 0.053}, "most_limiting_step": "Ni(Cp)* → Ni* + (Cp)*, in the dose and purge of NiCp2. Its barrier on the bare face is 0.60 eV. Made ten times faster both ways, it raises the growth a few cycles later from 0.011 to 0.78, the most of 9 tried that pile up no residue. Over the last 20 of 200 more cycles the mean growth is 1.1 with that haste, and 0.0071 without. It makes a bare adatom, which real growth may not need."}}, "r²SCAN+rVV10": {"outcomes": {"50 to 125 °C": "no growth of Ni2Si", "150 to 650 °C": "self-limited growth"}, "°C": [100, 150, 200, 250, 300, 350, 400], "Ni in a cycle": [0.012, 0.49, 0.93, 0.65, 0.8, 2.0, 2.3], "Si in a cycle": [0.014, 0.24, 0.47, 0.33, 0.4, 1.0, 1.2], "Ni from the precursor alone, with no sink for its carbon": [0, 0, 0, 0, 0.0071, 0, 0], "Ni from the precursor alone, if its residues can form solids, and its carbon graphite, with no barrier": [0, 0, 0, 0, 0.007, 0, 0.0067], "still_changing_in_the_last_cycle": "100 °C", "C left in broken ligands by its first dose": [12, 13, 13, 12, 15, 15, 14], "at_125_°C_where_the_cycles_give_no_growth": {"left_on_each_nm2": {"cyclo[CH(Si)CHCHCHCH]*": 2.7, "Ni(cyclo[CCHCHCHCH])(Cp)*": 1.7}}}, "optB88-vdW": {"outcomes": {"50 to 125 °C": "no growth of Ni2Si", "150 to 175 °C": "self-limited growth; a dose converts or removes nearly all of the main solid within reach, so the amounts may depend on that assumed depth", "200 to 250 °C": "self-limited growth", "275 to 325 °C": "self-limited growth; a dose converts or removes nearly all of the main solid within reach, so the amounts may depend on that assumed depth", "350 to 575 °C": "self-limited growth", "600 °C": "no growth of Ni2Si", "625 °C": "etching", "650 °C": "etching; a dose converts or removes nearly all of the main solid within reach, so the amounts may depend on that assumed depth"}, "°C": [100, 150, 200, 250, 300, 350, 400], "Ni in a cycle": [0, 1.4, 1.6, 1.9, 2.6, 2.6, 2.3], "Si in a cycle": [0, 0.68, 0.78, 0.95, 1.3, 1.3, 1.2], "Ni from the precursor alone, with no sink for its carbon": [0, 0, 0, 0, 0.0051, 0, 0], "Ni from the precursor alone, if its residues can form solids, and its carbon graphite, with no barrier": [0, 0, 0, 0, 0.0054, 0.0065, 0.025], "still_changing_in_the_last_cycle": "100 °C", "where_the_layer_swings_from_cycle_to_cycle_so_that_the_last_ones'_mean_is_given": "400 to 425 °C", "C left in broken ligands by its first dose": [15, 15, 14, 14, 16, 20, 18], "at_125_°C_where_the_cycles_give_no_growth": {"left_on_each_nm2": {"cyclo[CH(Si)CHCHCHCH]*": 2.3, "Ni(cyclo[CCHCHCHCH])(Cp)*": 1.7, "cyclo[CH(SiCl2)CHCHCHCH]*": 0.29}, "most_limiting_step": "The face is still slowly filling with C, of which the doses remove less than they bring."}}, "RPBE": {"outcomes": {"50 to 650 °C": "no growth of Ni2Si"}, "°C": [100, 150, 200, 250, 300, 350, 400], "Ni in a cycle": [0, 0, 0, 0, 0, 0, 0], "Si in a cycle": [0, 0, 0, 0, 0, 0, 0], "Ni from the precursor alone, with no sink for its carbon": [0, 0, 0, 0, 0, 0, 0], "Ni from the precursor alone, if its residues can form solids, and its carbon graphite, with no barrier": [0, 0, 0, 0, 0, 0, 0], "C left in broken ligands by its first dose": [0, 0, 0, 0, 0, 0, 0], "at_400_°C_where_the_cycles_give_no_growth": {"left_on_each_nm2": {"Si*": 0.2, "Ni*": 0.14}, "most_limiting_step": "NiCp2* → Ni(cyclo[CCHCHCHCH])(Cp)* + H*, in the dose and purge of NiCp2. Its barrier on the bare face is 1.12 eV. Made ten times faster both ways, it raises the growth a few cycles later from 0.00013 to 0.00058, the most of 23 tried that pile up no residue. Over the last 20 of 200 more cycles the mean growth is 0.00058 with that haste, and 0.00012 without."}}, "rev-vdW-DF2, if every adsorbate crowds every other": {"50 to 200 °C": "no growth of Ni2Si", "225 to 500 °C": "self-limited growth, off the film's composition", "525 to 575 °C": "self-limited growth", "600 to 650 °C": "self-limited growth, off the film's composition"}, "rev-vdW-DF2, if a metal atom can join or leave the film with one halogen, as at a kink": {"50 to 150 °C": "no growth of Ni2Si", "175 to 275 °C": "self-limited growth", "300 to 350 °C": "self-limited growth; a dose converts or removes nearly all of the main solid within reach, so the amounts may depend on that assumed depth", "375 to 625 °C": "self-limited growth", "650 °C": "etching"}}, "one_simulated_cycle": {"about": "Cycle 8 of rev-vdW-DF2's simulation at 300 °C, on each nm². Only the largest amounts are given.", "doses": [{"dose": "NiCp2", "gases_given_off_less_taken_up": {"NiCp2(g)": -2.1, "H2(g)": 0.26}, "left_after_its_purge": {"cyclo[CH(Si)CHCHCHCH]*": 2.3, "Ni(cyclo[CCHCHCHCH])(Cp)*": 1.1, "cyclo[CCCHCHCH]*": 1.1, "Ni*": 0.12}, "change_in_solids": {"Ni2Si(s)": -4.6, "Ni31Si12(s)": 0.31, "Ni3Si(s)": 0.15, "Ni3Si2(s)": -0.026}}, {"dose": "Si2Cl6", "gases_given_off_less_taken_up": {"HCl(g)": 0.74, "Si2Cl6(g)": -0.54, "H2(g)": 0.47}, "left_after_its_purge": {"cyclo[CCCHCHCH]*": 2.1, "cyclo[CH(Si)CHCHCHCH]*": 1.2, "cyclo[CH(SiCl2)CHCHCHCH]*": 0.78, "Cl*": 0.65, "Ni(cyclo[CCHCHCHCH])(Cp)*": 0.64, "cyclo[CH(SiCl)CHCHCHCH]*": 0.18}, "change_in_solids": {"Ni2Si(s)": 4.2, "Ni31Si12(s)": -0.24, "Ni3Si(s)": -0.13}}, {"dose": "H2", "gases_given_off_less_taken_up": {"H2(g)": -4.6, "CpH(g)": 4.1, "HCl(g)": 2.4, "cyclo[CH2CH2CH2CHCH](g)": 0.11, "SiHCl3(g)": 0.017}, "left_after_its_purge": {"Si*": 1.5, "cyclo[CCCHCHCH]*": 1.4}, "change_in_solids": {"Ni2Si(s)": 1.4, "Ni31Si12(s)": -0.071, "Ni3Si2(s)": 0.029}}]}, "simulated_window_up_to_400_°C": {"rev-vdW-DF2": "175 to 400 °C", "r²SCAN+rVV10": "150 to 400 °C", "optB88-vdW": "150 to 400 °C", "RPBE": "none", "agreement": "The functionals disagree on whether there is one.", "rev-vdW-DF2, if every adsorbate crowds every other": "none", "rev-vdW-DF2, if a metal atom can join or leave the film with one halogen, as at a kink": "175 to 400 °C", "what the precursor's own deposition leaves of each window if its carbon can also become graphite with no barrier": {"rev-vdW-DF2": "175 to 400 °C", "r²SCAN+rVV10": "150 to 400 °C", "optB88-vdW": "150 to 400 °C"}, "caveat": "Within rev-vdW-DF2's window, a long dose of the precursor by itself favours solid C. It might go on decomposing on that solid, which the model can't show, so a real window may end far lower.", "solids_within_a_cycle": "At 300 °C rev-vdW-DF2 favours solid C after NiCp2, by 1.27 eV an atom; and C after Si2Cl6, by 1.04 eV an atom. The model keeps such atoms on top, for another dose to remove, so a real film may be less pure, or that solid."}}